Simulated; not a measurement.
{"formula": "Ra2AcBiO6", "space_group": "R-3", "property": "effective masses", "method": {"name": "r²SCAN without spin–orbit coupling or phonons, as the bare bands' conductivity masses, averaged over each edge's carriers at 300 K", "program": "The DFT code and BoltzTraP2 26.3.1", "known_error": "Without spin–orbit coupling, masses in compounds of Tl, Pb, Bi, Po or At can be far off, and in our tests on two lead chalcogenides were about four times the measured ones or more."}, "notes": ["A carrier's mass is the harmonic mean over directions.", "The distance to the next band is the least at one k-point, among the states within 0.1 eV of the edge.", "Spin–orbit coupling on its heavy atoms can change the masses markedly.", "Coordinates of k are in the reciprocal axes of the conventional cell.", "The remaining notes are on the crystal's structure and ground state.", "Nearly all the compounds of Ra from which the hull is built are copies of like elements' compounds, so a missing competing phase is likelier than usual.", "The gap in r²SCAN is typically 20 to 30% too narrow, by our tests.", "With spin–orbit coupling a gap in r²SCAN is usually too narrow, so it needn't be nearer the real one than the gap without."], "values": {"electron_mass_mₑ": 0.49, "electron_masses_by_direction_mₑ": {"in the ab plane": 0.48, "along c": 0.51}, "electron_density_of_states_mass_mₑ": 0.63, "effective_density_of_conduction_states_at_300_K_per_cm3": 1.3e+19, "conduction_bottom_at": "Γ", "distance_to_the_next_conduction_band_eV": 2.96, "hole_mass_mₑ": 1.4, "hole_masses_by_direction_mₑ": {"in the ab plane": 1.4, "along c": 1.4}, "hole_density_of_states_mass_mₑ": 8.1, "effective_density_of_valence_states_at_300_K_per_cm3": 5.8e+20, "valence_top_at": "zone-boundary point k = (0, 0, 1.5)", "distance_to_the_next_valence_band_eV": 0.0}, "structure": {"cell": {"a": 6.404, "c": 15.426}, "sites": [["Ra", "6c", 0, 0, 0.2475], ["Bi", "3a", 0, 0, 0], ["Ac", "3b", 0, 0, 0.5], ["O", "18f", 0.0275, 0.4583, 0.7456]], "relaxed_in": "r²SCAN", "starting_structure": "a guess, made by putting other elements into another crystal's structure, with its cell estimated from like compounds, by learned potentials and a fit to DFT's volumes"}, "ground_state": {"method": "r²SCAN", "program": "dft", "energy_above_hull_meV_per_atom": 0, "magnetic_order": "none"}, "notes_on_the_results": {"notes": ["Two bands meet at the valence top, to within 5 meV."]}, "run_times": {"this_property": ["r²SCAN single point with band energies, 3 runs (10 atoms, 4×4×4 k-mesh): from 11 s (bands at 1 k-point) to 24 s (bands at 40 k-points) on 4 vCPUs (Intel Xeon), summing to 58 s.", "r²SCAN single point with band energies, 4 runs (10 atoms, 4×4×4 k-mesh): from 12 s to 23 s (both of those: bands at 320 k-points) on 16 vCPUs, summing to 71 s.", "BoltzTraP2, band interpolation and Boltzmann transport (10 atoms, 5 bands, 622 irreducible k-points): 30 s on 4 vCPUs (AMD EPYC).", "Together these used 25 vCPU-minutes."]}}